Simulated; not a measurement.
{"formula": "CaFe2O4", "space_group": "Pnma", "property": "surface energy and band edges", "of": {"face": "(0 0 1)", "termination": "O, with O at 0.58 Å and Ca at 0.68 Å beneath it as cut"}, "method": {"name": "r²SCAN+U (U = 2.5 eV on Fe) on a slab, with HSE06 for the band edges that are marked so", "program": "dft", "known_error": "Magnets with a gap are untested, and on ten faces of other crystals ionisation energies were on average 0.8 eV too low in r²SCAN and 0.4 eV off in HSE06, and up to 1.7 and 1.1 too low. No slab in those tests had a U."}, "notes": ["The slab was started in the crystal's magnetic order, and no other was tried at the face.", "The band edges are the crystal's own, and leave out the face's states in the gap.", "The moments are sizes, for each element's outermost atoms, however deep those lie. Each is within a sphere whose radius is about 0.4 of its atom's shortest bond, so a change in that bond at the face changes the value by that alone.", "The cut breaks 21.5 Ca–O (2.49 to 2.54 Å) and 7.2 Fe–O (2.01 Å) bonds per nm², for the two new faces together.", "With a U, the d or f electrons at a face may have several states, and no other was sought.", "The slab is bare and stoichiometric. A learned potential (PET-OMat) chose its cut and starting positions, from which r²SCAN+U relaxed it, with its middle held. A reconstruction may have been missed.", "The remaining notes are on the crystal's structure and ground state.", "In our tests on oxides, the gap in r²SCAN with a U missed measured ones by 0.5 eV on average, and was about as often too wide as too narrow.", "r²SCAN+U can choose the wrong magnetic order, or give one to a crystal that really has none."], "structure": {"cell": {"a": 9.228, "b": 3.021, "c": 10.714}, "sites": [["Ca", "4c", 0.2437, 0.25, 0.1545], ["Fe", "4c", 0.0664, 0.25, 0.3877], ["Fe", "4c", 0.082, 0.25, 0.895], ["O", "4c", 0.0822, 0.25, 0.5737], ["O", "4c", 0.2927, 0.25, 0.8367], ["O", "4c", 0.3803, 0.25, 0.5244], ["O", "4c", 0.4759, 0.25, 0.2825]], "relaxed_in": "r²SCAN+U (U = 2.5 eV on Fe)", "starting_structure": "a calculated one from the Materials Project", "slab": {"atoms": 56, "thickness_A": 21.4, "surface_cell": {"a": 3.02, "b": 9.23, "gamma": 90.0}}}, "values": {"surface_energy_J_per_m2": 1.35, "ionisation_energy_eV": 5.82, "electron_affinity_eV": 3.94, "ionisation_energy_hse06_eV": 6.5, "electron_affinity_hse06_eV": 3.72, "gap_at_face_eV": 0.77, "filled_surface_states_above_valence_top_eV": 0.83, "empty_surface_states_below_conduction_bottom_eV": 0.29, "tensile_surface_stress_averaged_over_directions_N_per_m": 1.0, "outer_atoms_move_out_from_slab_middle_A": {"O": -0.1}, "moment_within_spheres_of_topmost_atoms_μB": {"Fe": 3.88}, "their_moment_within_spheres_in_the_crystal_μB": {"Fe": 3.96}}, "ground_state": {"method": "r²SCAN+U", "program": "dft", "energy_above_hull_meV_per_atom": 0, "magnetic_order": "ferrimagnetic"}, "notes_on_the_results": {"notes": ["The remaining notes are on the crystal's structure and ground state.", "Its opposed Fe moments are equal, as in an antiferromagnet, and it counts as ferrimagnetic only because no symmetry relates their sites."]}, "run_times": {"this_property": ["The learned potential PET-OMat, first guess at the structure, which DFT may not use (28 atoms): 10 s on 4 vCPUs (Intel Xeon).", "The learned potential PET-OMat, screening and relaxations of candidate slabs, 5 runs: from 43 s (at most 96 atoms, 1 face) to 4.4 min (at most 200 atoms, 9 faces) on 16 vCPUs, summing to 9.6 min.", "r²SCAN+U relaxation in a fixed cell, 6 runs (spin-polarised, cell with vacuum): from 23 s (28 atoms, 12 k-points, 5 steps) to 4.4 min (84 atoms, 12 k-points, 5 steps) on 16 vCPUs (Intel Xeon), summing to 15 min.", "r²SCAN+U single point, 10 runs (spin-polarised): from 27 s (56 atoms, 8 k-points, cell with vacuum) to 2.1 min (56 atoms, 40 k-points, cell with vacuum) on 16 vCPUs (Intel Xeon), summing to 10 min.", "r²SCAN+U single point, 2 runs (28 atoms, spin-polarised): 47 s (42 k-points) and 70 s (12 k-points, cell with vacuum) on 4 vCPUs (Intel Xeon).", "r²SCAN+U single point with band energies, 3 runs (bands at 23 k-points, spin-polarised, cell with vacuum): from 3.4 min (56 atoms, 40 k-points) to 4.9 min (84 atoms, 20 k-points) on 16 vCPUs (Intel Xeon), summing to 12 min.", "r²SCAN+U single point with band energies (28 atoms, 24 k-points, bands at 1 k-point, spin-polarised): 34 s on 4 vCPUs (Intel Xeon).", "HSE06 single point with band energies (28 atoms, 24 k-points, bands at 7 k-points, spin-polarised): 87 s on 16 vCPUs (AMD EPYC).", "HSE06 single point, 3 runs (spin-polarised, cell with vacuum): from 2.3 min (28 atoms, 12 k-points) to 11 min (56 atoms, 12 k-points) on 16 vCPUs (Intel Xeon), summing to 20 min.", "Together these used 18 vCPU-hours.", "These runs were for 3 cuts of its faces together."]}}